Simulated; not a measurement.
{"formula": "SrZrNi2As2", "space_group": "P6_3/mmc", "property": "Bader charges", "method": {"name": "r²SCAN, with Bader's analysis of the density", "program": "our DFT code", "known_error": "In our tests on over 100 crystals, our DFT code's and VASP's mean charges of an element differed by 0.01 e in the median, and by about 0.3 e at most, in perchlorates, where our DFT code's match a calculation with all the electrons."}, "notes": ["A Bader charge is not an oxidation state: in a salt it's usually smaller, and in an alloy it also counts how the atoms share the space.", "Our own script averages the atoms' charges, and gives any maximum of the density on a bond between two like atoms of a non-metal or metalloid to those atoms.", "Electrons between the atoms, as in an electride, count as an atom's unless the density has a maximum there."], "structure": {"cell": {"a": 4.01, "c": 15.978}, "sites": [["Sr", "2b", 0, 0, 0.25], ["Zr", "2a", 0, 0, 0], ["Ni", "4f", "1/3", "2/3", 0.0988], ["As", "4f", "1/3", "2/3", 0.6114]], "relaxed_in": "r²SCAN", "starting_structure": "a calculated one, made by putting other elements into a structure from the Materials Project or the Crystallography Open Database and relaxing it with the learned potential PET-OMat"}, "values": {"mean_charges_e": {"Sr": 1.38, "Zr": 1.7, "Ni": -0.44, "As": -1.1}, "mean_basin_volumes_Å3": {"Sr": 18.9, "Zr": 13.8, "Ni": 15.9, "As": 23.4}}, "ground_state": {"method": "r²SCAN", "program": "our DFT code", "energy_above_hull_meV_per_atom": 0, "magnetic_order": "none"}, "run_times": {"this_property": ["Our DFT code, r²SCAN single point with Bader charges (12 atoms, 576 k-points): 32 s on 4 vCPUs (AMD EPYC)."]}}